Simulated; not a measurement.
{"formula": "SnSiSe4", "space_group": "P-42c", "property": "piezoelectric response", "method": {"name": "r²SCAN+rVV10, from the Berry phases and stresses of strained cells, the Born charges and the vibrations at Γ, at 0 K, with the response to a field in r²SCAN", "program": "dft", "known_error": "In our tests of r²SCAN on three crystals like wurtzite, d₃₃ was 2 to 20% from the measured one, and a soft crystal's coefficients, or those whose electrons' and atoms' parts largely cancel, can be much further off."}, "notes": ["The coefficients are the independent ones of one domain, in Voigt's notation, with x along a and y in the plane of a and b. e is for a held strain, and d for a free crystal. Both change sign in the inverted crystal.", "The values leave out spin–orbit coupling."], "caution": "Some of these results are doubtful; see the notes after them.", "values": {"largest_longitudinal_e_C_per_m2": 0.1, "largest_longitudinal_d_pC_per_N": 3.6, "largest_shear_d_pC_per_N": 13.0, "size_of_hydrostatic_d_pC_per_N": 0.0, "largest_longitudinal_g_mV_m_per_N": 40.3, "largest_thickness_coupling_k2_percent": 0.2, "largest_shear_thickness_coupling_k2_percent": 0.6, "largest_clamped_film_e31f_C_per_m2": 0.11, "largest_harvesting_figure_GPa": 0.13, "e_C_per_m2": {"e14": 0.08, "e36": 0.11}, "d_pC_per_N": {"d14": 2.8, "d36": 13.0}, "elastic_constants_GPa": {"C11": 48.0, "C12": 9.3, "C13": 29.7, "C33": 42.3, "C44": 27.5, "C66": 8.5}}, "structure": {"cell": {"a": 5.861, "c": 9.689}, "sites": [["Sn", "2e", 0, 0, 0], ["Si", "2b", 0.5, 0, 0.25], ["Se", "8n", 0.2544, 0.2829, 0.6296]], "relaxed_in": "r²SCAN+rVV10", "starting_structure": "a calculated one from the Alexandria database"}, "ground_state": {"method": "r²SCAN+rVV10", "program": "dft", "energy_above_hull_meV_per_atom": 33, "magnetic_order": "none"}, "notes_on_the_results": {"notes": ["The longitudinal e is largest in size along (x, y, z) = (0.58, 0.58, 0.58), at +0.10 C/m². Of that, −0.40 comes from the electrons with the atoms held, and +0.50 from the atoms' shifts.", "A plate's most nearly longitudinal thickness vibration has a coupling k² of up to 0.2%, with the plate's normal along (x, y, z) = (0.63, 0.63, 0.46). Along it, the static permittivity with the cell held is 9.7, and the stiffness against stretching is 53 GPa. A shear thickness vibration's k² is up to 0.6%, with the normal along (x, y, z) = (0.81, 0.00, 0.58). Its motion is along (x, y, z) = (0.00, 1.00, 0.00), with an e of 0.09 C/m² in size and a stiffness at zero field of 15.0 GPa. The static permittivity along that normal is 10.0.", "In a film that its substrate holds in the plane, the transverse coefficient e₃₁,f, which is the charge on its faces for a stretch in the plane, is up to 0.11 C/m² in size, with the film's normal along (x, y, z) = (0.17, 0.17, 0.97). With that normal, e₃₁,f is +0.11 C/m² for a stretch along (x, y, z) = (0.69, 0.69, −0.25), against −0.10 for one across that. Of the +0.11, −0.48 comes from the electrons with the atoms held, and +0.59 from the atoms' shifts, to which the vibration at 205 cm⁻¹ (64% Se and 36% Sn, by kinetic energy) gives +0.57. The harvesting figure e₃₁,f²/ε is up to 0.13 GPa, with the normal along (x, y, z) = (0.19, 0.19, 0.96), where the film's relative permittivity is 10.9.", "In size, the largest longitudinal d is 3.6 pC/N, along (x, y, z) = (0.58, 0.58, 0.58). The largest voltage coefficient g of a plate with electrodes on its faces, which is d over the free crystal's permittivity, both along its normal, is 40.3 mV m/N, along (x, y, z) = (0.59, 0.59, 0.56). The largest shear coefficient of any cut is 13.0 pC/N in size, with the field along c, and the shear in the plane normal to the field. The crystal isn't polar, so an equal pressure on all sides gives no polarisation.", "The electrons' and the atoms' parts largely cancel, so e and the figures that follow from it are rough.", "The remaining notes are on the crystal's structure and ground state.", "At its size, the gap in r²SCAN+rVV10 is typically 20 to 40% too narrow, by our tests, and can be under half the real one."]}, "run_times": {"this_property": ["r²SCAN+rVV10 finite-difference Γ-point phonons with their ground state (12 atoms, 128 k-points): 4.3 min on 16 vCPUs (Intel Xeon).", "r²SCAN DFPT permittivity and Born charges with their ground state (12 atoms, 128 k-points, 432-point k-mesh for the density and further k-points of its own for the field's response): 2.1 min on 16 vCPUs (Intel Xeon).", "r²SCAN+rVV10 single point with Berry-phase polarisation, 5 runs (12 atoms, 320 k-points): 20 to 38 s each on 16 vCPUs (Intel Xeon), summing to 2.4 min.", "Together these used 2.4 vCPU-hours."]}}